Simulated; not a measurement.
{"formula": "C4H24B2MgN4", "space_group": "P2_12_12", "property": "effective masses", "method": {"name": "r²SCAN+rVV10 without spin–orbit coupling or phonons, as the bare bands' conductivity masses, averaged over each edge's carriers at 300 K", "program": "The DFT code and BoltzTraP2 26.3.1"}, "notes": ["A carrier's mass is the harmonic mean over directions.", "The distance to the next band is the least at one k-point, among the states within 0.1 eV of the edge.", "Coordinates of k are in the reciprocal axes of the conventional cell.", "The remaining notes are on the crystal's structure and ground state.", "In a crystal of molecules, the gap in r²SCAN+rVV10 was typically 35 to 45% narrower than by G₀W₀ in our tests."], "caution": "Some of these results are doubtful; see the notes after them.", "values": {"electron_mass_mₑ": 1.1, "electron_masses_by_direction_mₑ": {"along a": 0.88, "along c": 1.0, "along b": 1.6}, "electron_density_of_states_mass_mₑ": 1.1, "effective_density_of_conduction_states_at_300_K_per_cm3": 2.8e+19, "conduction_bottom_at": "Γ", "distance_to_the_next_conduction_band_eV": 0.27, "hole_mass_mₑ": 3.4, "hole_masses_by_direction_mₑ": {"along b": 1.8, "along a": 4.3, "along c": 9.5}, "hole_density_of_states_mass_mₑ": 3.4, "effective_density_of_valence_states_at_300_K_per_cm3": 1.6e+20, "valence_top_at": "zone-boundary point k = (0, 0, 0.5)", "distance_to_the_next_valence_band_eV": 0.03}, "structure": {"cell": {"a": 8.363, "b": 9.002, "c": 6.974}, "sites": [["N", "4c", 0.146, 0.1224, 0.3225], ["N", "4c", 0.137, 0.7969, 0.1299], ["H", "4c", 0.0123, 0.389, 0.7533], ["H", "4c", 0.0671, 0.9058, 0.6748], ["H", "4c", 0.1019, 0.0628, 0.8695], ["H", "4c", 0.1181, 0.5102, 0.9577], ["H", "4c", 0.1313, 0.3403, 0.4478], ["H", "4c", 0.127, 0.0805, 0.4565], ["H", "4c", 0.1171, 0.7315, 0.0127], ["H", "4c", 0.1488, 0.3338, 0.1956], ["H", "4c", 0.1265, 0.5978, 0.2973], ["H", "4c", 0.1403, 0.7664, 0.4271], ["H", "4c", 0.2433, 0.3177, 0.8651], ["H", "4c", 0.2343, 0.6142, 0.7033], ["Mg", "2a", 0, 0, 0.1197], ["B", "2a", 0, 0, 0.77], ["B", "2b", 0, 0.5, 0.8551], ["C", "4c", 0.094, 0.2796, 0.3193], ["C", "4c", 0.0866, 0.7136, 0.3016]], "relaxed_in": "r²SCAN+rVV10", "starting_structure": "a measured one from the Crystallography Open Database"}, "ground_state": {"method": "r²SCAN+rVV10", "program": "dft", "energy_above_hull_meV_per_atom": 162, "magnetic_order": "none"}, "notes_on_the_results": {"notes": ["The remaining notes are on the crystal's structure and ground state.", "Its volume ends 11% smaller than in the measured structure from which it began. The calculation leaves out thermal and zero-point expansion."], "on_the_method": {"known_error": "We have no test on crystals of molecules or on bands as narrow as its holes', whose masses depend strongly on the functional, and whose real carriers often hop as small polarons."}}, "run_times": {"this_property": ["r²SCAN+rVV10 single point with band energies, 5 runs (70 atoms, 24 k-points): from 17 s (bands at 30 k-points) to 70 s (bands at 320 k-points) on 16 vCPUs (AMD EPYC), summing to 4.0 min.", "BoltzTraP2, band interpolation and Boltzmann transport (70 atoms, 11 bands, 323 irreducible k-points): 6 s on 4 vCPUs (Intel Xeon).", "Together these used 65 vCPU-minutes."]}}